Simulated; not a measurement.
{"title": "SiH₄(g) → SiH₃* + H*, at the two atoms of one dimer (bare Ge and bare Ge) on Ge(001)-2×1, strained by −1.5% in its plane", "sort": "dissociative adsorption", "process": "epitaxy on Ge from the vapour, or its doping, pretreatment or contamination", "equation": "SiH₄(g) → SiH₃* + H*", "surface": "Ge(001)-2×1, strained by −1.5% in its plane: rows of dimers, eight to a cell. It is clean. The site is the two atoms of one dimer (Ge and Ge), which are bare. In the equation, * marks a group on the surface.", "molecules": ["silane"], "series": [{"series": "dissociative adsorption, as the strain changes (reaction: SiH₄(g) → SiH₃* + H*; crystal: Ge; face: (001)-2×1; cover of the other sites: none; at the two atoms of one dimer (bare Ge and bare Ge))", "what_changes": "the strain", "here": "strained by −1.5% in its plane"}, {"series": "dissociative adsorption, as the crystal changes (reaction: SiH₄(g) → SiH₃* + H*; face: (001)-2×1; cover of the other sites: none; site: the two atoms of one dimer; strain: strained by −1.5% in its plane)", "what_changes": "the crystal", "here": "Ge, at the two atoms of one dimer (bare Ge and bare Ge)"}, {"series": "dissociative adsorption, as the reaction changes (crystal: Ge; face: (001)-2×1; cover of the other sites: none; strain: strained by −1.5% in its plane; at the two atoms of one dimer (bare Ge and bare Ge))", "what_changes": "the reaction", "here": "SiH₄(g) → SiH₃* + H*"}], "method": {"slab": "The slab has 7 atomic layers, and was built, before its strain, at the bulk's r²SCAN+rVV10 lattice constants. Its lowest two layers are held, as is the underside's ending of H. The top's reconstruction and cover were chosen, and weren't tested against others. For this record DFT relaxed all but the 64 held atoms of the slab's 144 (Ge₁₁₂H₃₂), in a periodic cell of 15.76 by 15.76 Å at 90° (2.48 nm²) that is 25 Å high.", "dft": "Plane-wave PAW DFT in our DFT code, with a cutoff of 510 eV (around which the plane waves fade out), the single k-point (0.25, 0.25), Gaussian smearing of 0.02 eV and a dipole correction. Each gas is one molecule in a box, at the same cutoff. Structures were converged on r²SCAN+rVV10's own forces, to 0.03 eV/Å unless a doubt says otherwise, by our optimiser, in which a learned potential only chooses the next point. Each energy is then a single point with a search for lower electronic states, magnetic ones included. The values in HSE06-D3(BJ), rev-vdW-DF2 and RPBE are such single points on r²SCAN+rVV10's structures, and not those methods' own minima or saddles. RPBE has no dispersion term, so can put a state that dispersion binds, as it does a large adsorbed molecule, far too high.", "search": "Paths were searched with the potential PET-MAD (PET-MAD-S 1.6, learned from r²SCAN without spin), with D3(BJ) added. From 2 choices of reacting atoms it relaxed 235 poses with the bonds half made, tried to climb from 24 of them to saddles, and drove the bonds from 36 other starts, and found 17 paths, repeats included. Some of those tries were on this slab with its other bare atoms of group IV capped by H, since the potential can let them catch the fragments. A saddle from there was only a first guess on the bare slab. 4 of the lowest paths were then tried in DFT. The record gives one that runs downhill from the gas if there is one, and otherwise the lowest, preferring those without side reactions. Each saddle has a negative curvature in DFT, and was followed down on both sides. A lower path, or another reaction altogether, may exist. Any barrier between the gas and the path's start wasn't searched for in DFT.", "zero_point_terms": "They are harmonic, from the vibrations of 11 atoms at and around the reacting bonds, with all the others held. Each is for r²SCAN+rVV10's own states, and needn't suit a method whose value is between others.", "warnings": "The optimiser's points go through the program's interface for dynamics, which can warn of a trajectory's energy whenever the search jumps to an unrelated structure. A real change of electronic state at a given structure shows against its single point, and is then listed as a doubt."}, "known_errors": ["This sort of step missed our check against measurements. Against 3 measured activation energies of hydrides' and HCl's sticking on Si(001) and Ge(001), with zero-point terms added and the lowest of our mechanisms for each, r²SCAN+rVV10 was off by 0.33 eV on average (98% of their mean size), and too low in each. On the same structures the error was 0.26 eV (77%) in HSE06-D3(BJ), 0.21 eV (62%) in rev-vdW-DF2, 0.19 eV (57%) in RPBE. An apparent activation energy of sticking is only a rough measure of the saddle's energy from the gas.", "In 94 random steps of this kind, a second search with two to four times the tries found a path more than 0.1 eV lower, or one with no barrier, in 6, where barriers averaged 1.0 eV. Six slower ones hadn't ended, and neither search can find a mechanism that wasn't among its routes.", "On our structures, mostly of non-metals, VASP's single points repeated 133 of r²SCAN+rVV10's barriers to 0.008 eV on average (1% of their mean size), and 159 reaction energies to 0.012 eV (1%). A finer k-mesh moved such values by under 0.01 eV on average (under 1%), and by 0.17 eV at most.", "Energies are electronic ones, extrapolated to no smearing, with no zero-point, thermal or entropy terms and no spin–orbit coupling. They hold for this slab and coverage, and the slab's size wasn't varied for this case."], "reacting_bonds": {"site_and_mechanism": "SiH₃ goes to a surface Ge atom and H to the other", "bonds_to_form": ["Si145–Ge12", "H146–Ge11"], "bonds_to_break": ["Si145–H146"]}, "outcome": "One saddle was found on the path.", "values": [{"quantity": "barrier", "definition": "The energy of the saddle less that of the adsorbed complex. The path itself starts 0.03 eV above the latter, and no barrier between those two was calculated.", "eV": {"r²SCAN+rVV10": 0.6, "HSE06-D3(BJ)": 0.71, "rev-vdW-DF2": 0.72, "RPBE": 0.58}, "agreement": "The slab's 3 methods with dispersion span 0.12 eV, or 20% of r²SCAN+rVV10's value.", "zero_point_term_to_add_eV": {"r²SCAN+rVV10": -0.05}}, {"quantity": "saddle's energy from the gas", "definition": "The energy of the saddle less that of the reactants apart. It's negative where the saddle lies below the gas's level.", "eV": {"r²SCAN+rVV10": 0.23, "HSE06-D3(BJ)": 0.24, "rev-vdW-DF2": 0.44, "RPBE": 0.81}, "agreement": "The slab's 3 methods with dispersion agree on the sign, and span 0.21 eV, or 91% of r²SCAN+rVV10's value. RPBE, without dispersion, has the same sign as r²SCAN+rVV10.", "zero_point_term_to_add_eV": {"r²SCAN+rVV10": -0.02}}, {"quantity": "reverse barrier", "definition": "The energy of the saddle less that of the path's end.", "eV": {"r²SCAN+rVV10": 1.72, "HSE06-D3(BJ)": 1.78, "rev-vdW-DF2": 1.54, "RPBE": 1.58}, "agreement": "The slab's 3 methods with dispersion span 0.24 eV, or 14% of r²SCAN+rVV10's value.", "zero_point_term_to_add_eV": {"r²SCAN+rVV10": -0.05}}, {"quantity": "largest rise", "definition": "Each method's own largest rise from one state to a later one, between the reactants and the products, among the states that it calculated. In r²SCAN+rVV10 it's from the adsorbed complex to the saddle.", "eV": {"r²SCAN+rVV10": 0.6, "HSE06-D3(BJ)": 0.71, "rev-vdW-DF2": 0.72, "RPBE": 0.81}, "agreement": "The slab's 3 methods with dispersion span 0.12 eV, or 20% of r²SCAN+rVV10's value.", "zero_point_term_to_add_eV": {"r²SCAN+rVV10": -0.05}}, {"quantity": "adsorption energy", "definition": "The energy of the adsorbed complex less that of the reactants apart. It's negative where the gas binds, before it reacts. Only places near the reacting sites were searched.", "eV": {"r²SCAN+rVV10": -0.36, "HSE06-D3(BJ)": -0.47, "rev-vdW-DF2": -0.27, "RPBE": 0.23}, "agreement": "The slab's 3 methods with dispersion agree on the sign, and span 0.20 eV, or 56% of r²SCAN+rVV10's value. RPBE, without dispersion, has the opposite sign to r²SCAN+rVV10.", "zero_point_term_to_add_eV": {"r²SCAN+rVV10": 0.03}}, {"quantity": "reaction energy", "definition": "The energy of the path's end less that of the reactants apart. It's negative where the step releases energy. The product is the minimum in which this path ends, and may not be the lowest.", "eV": {"r²SCAN+rVV10": -1.48, "HSE06-D3(BJ)": -1.54, "rev-vdW-DF2": -1.1, "RPBE": -0.77}, "agreement": "The slab's 3 methods with dispersion agree on the sign, and span 0.44 eV, or 30% of r²SCAN+rVV10's value. RPBE, without dispersion, has the same sign as r²SCAN+rVV10.", "zero_point_term_to_add_eV": {"r²SCAN+rVV10": 0.03}}], "rate_constants": {"about": "log₁₀ of rates in s⁻¹ over one saddle at one site, by harmonic transition-state theory. Each takes its method's energies, and r²SCAN+rVV10's quantum vibrations of the atoms that the zero-point terms cover, with those under 50 cm⁻¹ raised to that. The spread is that of the methods with dispersion. It isn't the whole error, since tunnelling, other paths, anharmonic motion and the other atoms' entropy are left out. None is given where a barrier is too low for the theory, or from a molecule that the method binds by under 3kT. They haven't been checked against measurements, and aren't rates of growth or etching.", "tables": [{"of": "From the gas over the saddle. It's for a free site and an ideal gas at 1 Torr, and holds while adsorbed molecules mostly desorb again. None is given where they would mostly fill the site.", "rates": [{"celsius": 300, "log10_per_second": {"r²SCAN+rVV10": 1.0, "HSE06-D3(BJ)": 1.0, "rev-vdW-DF2": -0.9, "RPBE": -4.1}, "spread_in_decades": 1.9}, {"celsius": 400, "log10_per_second": {"r²SCAN+rVV10": 1.3, "HSE06-D3(BJ)": 1.3, "rev-vdW-DF2": -0.2, "RPBE": -3.0}, "spread_in_decades": 1.5}, {"celsius": 500, "log10_per_second": {"r²SCAN+rVV10": 1.6, "HSE06-D3(BJ)": 1.6, "rev-vdW-DF2": 0.3, "RPBE": -2.1}, "spread_in_decades": 1.3}]}, {"of": "From the adsorbed complex over the saddle. The molecule can desorb instead, so this doesn't rank gases by how readily they react.", "rates": [{"celsius": 300, "log10_per_second": {"r²SCAN+rVV10": 7.6, "HSE06-D3(BJ)": 6.6, "rev-vdW-DF2": 6.5, "RPBE": null}, "spread_in_decades": 1.1}, {"celsius": 400, "log10_per_second": {"r²SCAN+rVV10": 8.3, "HSE06-D3(BJ)": 7.4, "rev-vdW-DF2": 7.4, "RPBE": null}, "spread_in_decades": 0.9}, {"celsius": 500, "log10_per_second": {"r²SCAN+rVV10": 8.8, "HSE06-D3(BJ)": 8.1, "rev-vdW-DF2": 8.0, "RPBE": null}, "spread_in_decades": 0.8}]}, {"of": "Backwards from the path's end over the saddle.", "rates": [{"celsius": 300, "log10_per_second": {"r²SCAN+rVV10": -1.9, "HSE06-D3(BJ)": -2.4, "rev-vdW-DF2": -0.4, "RPBE": -0.7}, "spread_in_decades": 2.0}, {"celsius": 400, "log10_per_second": {"r²SCAN+rVV10": 0.3, "HSE06-D3(BJ)": -0.2, "rev-vdW-DF2": 1.6, "RPBE": 1.3}, "spread_in_decades": 1.8}, {"celsius": 500, "log10_per_second": {"r²SCAN+rVV10": 1.9, "HSE06-D3(BJ)": 1.5, "rev-vdW-DF2": 3.1, "RPBE": 2.8}, "spread_in_decades": 1.6}]}]}, "notes": ["HSE06-D3(BJ)'s values are less sure, since the program warned of the adsorbed complex (dispersion reference change)."], "states": {"about": "All of these are r²SCAN+rVV10's, unless a key names another method. An atom's number is its place in the cell, and a bonded neighbour is any atom within about 1.3 times the sum of the covalent radii, which at a saddle can be a mere contact. Energies count from the surface before the step, with any arriving gas far away. An imaginary wavenumber is from DFT's curvature along a direction that the optimiser's model gave, so its size is a lower limit. Stiff vibrations are the harmonic ones above 1300 cm⁻¹, of the atoms around the reacting bonds alone. Bader's charges are left out where their basins were doubtful, and on a slab with covalent bonds between like atoms, where their signs can mislead. Löwdin's are on another scale, and are too positive by the electrons that their orbitals miss, as their mean shows. A slab's gap and edges are those of the whole thin slab at its k-points, surface states and underside included, so they aren't the material's own. Those points omit Γ, so they can overstate even the slab's gap, and serve only to compare states. Where a molecule has no bound empty level, its LUMO is a state of its box. The dipole is the whole cell's, and is positive where its positive end is on top.", "in_order": [{"state": "the surface before the step", "is": "a minimum", "bonded_neighbours_Å": {"Ge11": "Ge27 2.43, Ge23 2.43, Ge12 2.52", "Ge12": "Ge24 2.51, Ge28 2.51, Ge11 2.52"}, "loewdin_charges_e": {"Ge11": 0.21, "Ge12": -0.09, "mean of all atoms": 0.03}, "gap_eV": {"r²SCAN+rVV10": 0.79, "HSE06-D3(BJ)": 1.15}, "band_edges_from_the_vacuum_eV": {"r²SCAN+rVV10": {"highest_filled": -5.12, "lowest_empty": -4.32}, "HSE06-D3(BJ)": {"highest_filled": -5.21, "lowest_empty": -4.06}}, "dipole_e_Å": -0.1}, {"state": "the arriving gas", "is": "a molecule of SiH₄", "lengths_Å": {"Si145–H146": 1.48}, "stiff_vibrations_per_cm": [2237, 2242, 2243, 2244], "bonded_neighbours_Å": {"Si145": "H148 1.48, H147 1.48, H146 1.48, H149 1.48", "H146": "Si145 1.48"}, "loewdin_charges_e": {"Si145": 0.56, "H146": -0.08, "mean of all atoms": 0.05}, "homo_lumo_gap_eV": {"r²SCAN+rVV10": 8.81, "HSE06-D3(BJ)": 9.0}}, {"state": "the adsorbed complex", "is": "a minimum off the path, the lowest that was found with the gas whole, which may lie at another site", "energy_eV": -0.36, "lengths_Å": {"Si145–H146": 1.53, "H146–Ge11": 2.01, "Si145–Ge11": 3.15}, "stiff_vibrations_per_cm": [1897, 2235, 2260, 2271], "bonded_neighbours_Å": {"Ge11": "Ge27 2.45, Ge23 2.45, Ge12 2.56", "Si145": "H148 1.48, H147 1.48, H149 1.48, H146 1.53", "H146": "Si145 1.53"}, "loewdin_charges_e": {"Ge11": 0.18, "Si145": 0.62, "H146": -0.08, "mean of all atoms": 0.03}, "gap_eV": {"r²SCAN+rVV10": 0.81, "HSE06-D3(BJ)": 1.17}, "dipole_e_Å": 0.1}, {"state": "the path's start", "is": "a minimum", "energy_eV": -0.33, "lengths_Å": {"Si145–Ge12": 3.82, "H146–Ge11": 2.0, "Si145–H146": 1.53}}, {"state": "the saddle", "is": "a saddle", "energy_eV": 0.23, "lengths_Å": {"Si145–Ge12": 2.71, "H146–Ge11": 1.68, "Si145–H146": 1.78}, "angles_deg": {"H146–Si145–Ge12": 78, "Si145–H146–Ge11": 124}, "imaginary_wavenumber_per_cm": 275, "stiff_vibrations_per_cm": [1555, 2129, 2182, 2219], "bonded_neighbours_Å": {"Ge11": "H146 1.68, Ge23 2.44, Ge27 2.44, Ge12 2.51", "Ge12": "Ge24 2.47, Ge28 2.47, Ge11 2.51, Si145 2.71", "Si145": "H147 1.48, H149 1.48, H148 1.50, H146 1.78, Ge12 2.71", "H146": "Ge11 1.68, Si145 1.78"}, "loewdin_charges_e": {"Ge11": 0.13, "Ge12": -0.13, "Si145": 0.58, "H146": -0.06, "mean of all atoms": 0.03}, "gap_eV": {"r²SCAN+rVV10": 0.85, "HSE06-D3(BJ)": 1.21}, "dipole_e_Å": -0.03}, {"state": "the path's end", "is": "a minimum", "energy_eV": -1.48, "lengths_Å": {"Si145–Ge12": 2.38, "H146–Ge11": 1.54, "Si145–H146": 4.03}, "stiff_vibrations_per_cm": [2043, 2201, 2211, 2219], "bonded_neighbours_Å": {"Ge11": "H146 1.54, Ge23 2.44, Ge27 2.44, Ge12 2.49", "Ge12": "Si145 2.38, Ge28 2.44, Ge24 2.45, Ge11 2.49", "Si145": "H148 1.48, H149 1.49, H147 1.49, Ge12 2.38", "H146": "Ge11 1.54"}, "loewdin_charges_e": {"Ge11": 0.09, "Ge12": -0.02, "Si145": 0.44, "H146": -0.02, "mean of all atoms": 0.03}, "gap_eV": {"r²SCAN+rVV10": 0.81, "HSE06-D3(BJ)": 1.18}, "dipole_e_Å": -0.05}]}, "structures": {"about": "Positions in Å of the reacting groups and the atoms that hold them, with the vacuum along +z. The slab is periodic in its plane, so two bonded atoms may be printed a cell apart. The minima and saddles are r²SCAN+rVV10's.", "the path's start": "Ge11 8.80 7.88 15.09; Ge12 11.24 7.88 15.87; Ge23 7.97 5.77 14.19; Ge24 11.73 6.05 14.21; Ge27 7.97 9.99 14.19; Ge28 11.73 9.71 14.21; Si145 8.26 7.90 18.27; H146 7.79 7.88 16.81; H147 9.06 9.12 18.46; H148 7.02 7.92 19.07; H149 9.04 6.67 18.50", "the saddle": "Ge11 8.67 7.88 15.15; Ge12 11.13 7.89 15.64; Ge23 7.96 5.75 14.19; Ge24 11.74 5.99 14.18; Ge27 7.96 10.01 14.19; Ge28 11.74 9.79 14.18; Si145 9.80 7.70 17.98; H146 8.47 7.87 16.82; H147 10.50 8.90 18.49; H148 8.58 7.60 18.85; H149 10.48 6.39 18.18", "the path's end": "Ge11 8.54 7.88 15.40; Ge12 11.03 7.88 15.46; Ge23 7.99 5.82 14.21; Ge24 11.72 5.95 14.14; Ge27 7.99 9.94 14.21; Ge28 11.72 9.82 14.14; Si145 12.02 7.88 17.63; H146 8.06 7.88 16.86; H147 12.87 9.08 17.81; H148 10.96 7.88 18.67; H149 12.86 6.66 17.80"}, "run_times": ["relaxations with the learned potential PET-MAD and D3(BJ) (144 atoms): 49 s on 8 vCPUs (AMD EPYC).", "r²SCAN+rVV10 relaxation in our DFT code, with the learned potential PET-MAD choosing the steps, 4 runs (144 to 149 atoms): 142 to 293 s each on 16 vCPUs (AMD EPYC).", "r²SCAN+rVV10 single point in our DFT code, with a search for lower electronic states, 7 runs (144 to 149 atoms): 190 to 484 s each on 16 vCPUs (AMD EPYC, Intel Xeon).", "search for the step's paths with the learned potential PET-MAD and D3(BJ), 2 runs (149 to 163 atoms): 3,721 to 6,587 s each on 16 vCPUs (AMD EPYC, Intel Xeon).", "r²SCAN+rVV10 relaxation of a molecule in our DFT code, with the learned potential PET-MAD choosing the steps (5 atoms): 19 s on 8 vCPUs (AMD EPYC).", "r²SCAN+rVV10 single point of a molecule in our DFT code, with a search for lower electronic states (5 atoms): 20 s on 8 vCPUs (AMD EPYC).", "r²SCAN+rVV10 search for saddles and their ends in our DFT code, with the learned potential PET-MAD choosing the steps (149 atoms): 3,468 s on 16 vCPUs (Intel Xeon).", "rev-vdW-DF2 single point of a molecule in our DFT code, with a search for lower electronic states (5 atoms): 10 s on 8 vCPUs (AMD EPYC).", "RPBE single point of a molecule in our DFT code, with a search for lower electronic states (5 atoms): 6 s on 8 vCPUs (AMD EPYC).", "HSE06-D3(BJ) single point of a molecule in our DFT code, with a search for lower electronic states (5 atoms): 15 s on 8 vCPUs (AMD EPYC).", "rev-vdW-DF2 single point in our DFT code, with a search for lower electronic states (144 atoms): 247 s on 16 vCPUs (AMD EPYC).", "RPBE single point in our DFT code, with a search for lower electronic states (144 atoms): 169 s on 16 vCPUs (Intel Xeon).", "HSE06-D3(BJ) single point in our DFT code, with a search for lower electronic states (144 atoms): 35 s on one H200.", "rev-vdW-DF2 single points on 3 structures in our DFT code, with a search for lower electronic states (149 atoms): 556 s on 16 vCPUs (AMD EPYC).", "RPBE single points on 3 structures in our DFT code, with a search for lower electronic states (149 atoms): 571 s on 16 vCPUs (AMD EPYC).", "HSE06-D3(BJ) single points on 3 structures in our DFT code, with a search for lower electronic states (149 atoms): 98 s on one H200.", "r²SCAN+rVV10 force constants by finite differences in our DFT code, 4 runs (144 to 149 atoms): 802 to 3,092 s each on 16 vCPUs (AMD EPYC, Intel Xeon).", "r²SCAN+rVV10 force constants by finite differences in our DFT code (5 atoms): 48 s on 8 vCPUs (AMD EPYC)."]}